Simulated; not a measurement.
{"what": "The least recoil energy that knocks CuBr off a surface, as in sputtering and in the ion step of plasma atomic layer etching", "surface": "bare Cu(111), then modified (added Br: 6 in the cell, or 9.1 per nm²)", "kick": "It's given to the group CuBr, led by its Cu, along the outward normal. All its atoms get the same velocity, whereas a real collision usually hits one. Of a recoil of the Cu alone, only 44% would be the motion of the group as a whole, so its threshold could be quite different.", "series": "Other records change the material, its ending, the modifier, its coverage, the kicked atoms or the angle.", "method": "Born–Oppenheimer molecular dynamics in plane-wave PAW DFT, with r²SCAN in VASP, a cutoff of 400 eV and no dipole correction. It has a shifted 2×2 mesh, Gaussian smearing of 0.2 eV, whose free energy it follows, and the PAW files Br and Cu.", "search": "The kicked atoms are given one common velocity, and the rest start still, at 0 K. Velocity Verlet moves them on VASP's forces, with no thermostat and a time step that keeps each move under about 0.1 Å. As bonds stretch, the electrons are solved again from spin-polarised starts, and a lower state is taken. A trial near the threshold then goes back to about where that state became the lower. The energy that it still gains is added to the outward motion of the kicked atoms and their ligands. A trial ends once the leading atom has turned back, or has come clear, with whatever it carries, by 2.5 Å more than the covalent radii's sum and at least 4 Å, or by 0.8 Å less once it's over the whole slab and pulled by under 0.2 eV/Å. One that does neither in 1.6 ps or 700 steps, or that nears the slab's next image, counts as not leaving. One that is clear counts as leaving if it has energy to spare. That is its kinetic energy along the normal, less the binding that remains and the numerical drift of the total energy, of which a hot molecule, or one with atoms that weren't kicked, is charged only its rise's share. The binding comes from the slab and the fragment calculated apart, each neutral and as it stands. Kicks are tried until one that takes it off and one that doesn't lie within 6%. That assumes that a stronger kick never does less, which can fail where the atom runs into others or can take them with it.", "limits": "This is one site and one direction, and counts only the first flight. What leaves is taken to be neutral, and the electrons stay in their lowest state that was found. Their total spin is free to change, which a real flight may be too quick for, and would then cost more. There are no vibrations, which would spread the threshold, and no spin–orbit coupling, which would lower it for a heavy open-shell atom. It isn't the ion energy at which sputtering begins, since an ion passes on only part of its energy, and that has to be turned outwards.", "check_against_measurements": "Three thresholds in r²SCAN were checked against electron-beam damage. A threshold's largest part is the energy to free an atom, which was checked by 24 elements' cohesive energies, without zero-point or spin–orbit terms. In r²SCAN those are a mean of 0.36 eV (6%) off, and the differences between elements 0.51 eV (25%), of which 94% have the right sign. The three thresholds meet the marks that were set beforehand, but those differences miss theirs, of 20%, so a comparison between elemental solids is rough. Cu's own cohesive energy is 3.86 eV, 10.7% over the measured one (Kittel, 2005). Its bonds to other elements weren't checked.", "slab": "Cu₆₀Br₆, over 66 Å². The slab was cut from the bulk crystal, with 5 atomic layers. The lowest 2 are held at the bulk's places. The modified layer is the lowest, in r²SCAN+rVV10 in our DFT code, of those that learned potentials proposed after 10,321 trial structures. A plasma leaves a layer that is less ordered, and often thicker. Its lattice is r²SCAN+rVV10's, from our DFT code. Its free atoms were relaxed in r²SCAN in VASP, to a largest force of 0.04 eV/Å.", "threshold_in_r²SCAN": {"no_threshold": "The search was stopped unfinished, for want of computing time. A kick of 2.649 eV took the Cu off, as CuBr₂. One of 2.511 eV didn't."}, "the_kicked_atoms": {"about": "In r²SCAN, before the kick. Bonds are judged by distance, up to 1.25 times the covalent radii's sum, but none is counted between a compound's cations, and only one for an H on a non-metal. Bader's charges scatter by about 0.1 e between like atoms.", "kicked_mass_Da": 143.4, "depth_of_the_Cu_under_the_highest_atom_Å": 2.03, "bonds_to_the_rest_Å": {"Cu–Cu": [2.62, 2.68, 2.74], "Cu–Br": [2.51, 2.58, 2.67]}, "bonds_within_the_group_Å": {"Cu–Br": [2.29]}, "Bader_charges_e": {"the_kicked_Cu": 0.53, "the_whole_group": 0.01, "mean_of_the_atoms_that_hold_it": {"Br": -0.39, "Cu": 0.14}}}, "frozen_removal_energy": {"about": "The energy to take the kicked atoms far away with every atom frozen, theirs and the slab's, as single points on the r²SCAN structure. The slab and the free atoms are each neutral, and each the lowest that a few starting spins led to. The other methods start from r²SCAN's electronic states, and only rVV10 has long-range dispersion. Nothing relaxes, so it's more than a desorption energy.", "eV": {"r²SCAN": 1.87, "r²SCAN+rVV10": 2.21, "PBEsol": 2.09, "RPBE": 0.86}, "the_methods": "agree that it costs energy", "spread_eV": 1.34, "spread_%_of_r²SCAN's": 71.6, "moments_in_r²SCAN_μB": {"free CuBr": 0, "the slab that is left": 0.01}}, "trials_in_r²SCAN": [{"kick_eV": 2.138, "outcome": "CuBr₂ comes clear, but would fall back", "after_fs": 732, "steps_calculated": 127, "highest_rise_of_the_group's_centre_Å": 5.22, "binding_that_remains_eV": 0.22, "spare_eV": -0.08, "drift_of_the_total_energy_%_of_the_kick": 6.9}, {"kick_eV": 2.38, "outcome": "CuBr₂ comes clear, but would fall back", "after_fs": 733, "steps_calculated": 128, "highest_rise_of_the_group's_centre_Å": 5.35, "binding_that_remains_eV": 0.28, "spare_eV": -0.04, "gained_by_changes_of_spin_state_eV": 0.03, "drift_of_the_total_energy_%_of_the_kick": -4.0}, {"kick_eV": 2.511, "outcome": "CuBr₂ comes clear, but would fall back", "after_fs": 718, "steps_calculated": 148, "highest_rise_of_the_group's_centre_Å": 5.53, "kinetic_energy_along_the_normal_eV": 0.23, "binding_that_remains_eV": 0.36, "spare_eV": -0.16, "gained_by_changes_of_spin_state_eV": 0.02, "drift_of_the_total_energy_%_of_the_kick": 2.5}, {"kick_eV": 2.649, "outcome": "CuBr₂ leaves", "after_fs": 607, "steps_calculated": 108, "highest_rise_of_the_group's_centre_Å": 5.06, "binding_that_remains_eV": 0.29, "gained_by_changes_of_spin_state_eV": 0.04, "drift_of_the_total_energy_%_of_the_kick": -4.0}, {"kick_eV": 2.924, "outcome": "CuBr₂ comes clear, but would fall back", "after_fs": 657, "steps_calculated": 118, "highest_rise_of_the_group's_centre_Å": 5.05, "kinetic_energy_along_the_normal_eV": 0.18, "binding_that_remains_eV": 0.33, "spare_eV": -0.17, "drift_of_the_total_energy_%_of_the_kick": 0.8}, {"kick_eV": 3.116, "outcome": "CuBr₂ comes clear, but would fall back", "after_fs": 1133, "steps_calculated": 198, "highest_rise_of_the_group's_centre_Å": 4.4, "binding_that_remains_eV": 0.22, "spare_eV": -0.26, "gained_by_changes_of_spin_state_eV": 0.03, "drift_of_the_total_energy_%_of_the_kick": 5.9}, {"kick_eV": 3.287, "outcome": "CuBr leaves", "after_fs": 330, "steps_calculated": 65, "highest_rise_of_the_group's_centre_Å": 4.6, "kinetic_energy_along_the_normal_eV": 0.56, "binding_that_remains_eV": 0.13, "spare_eV": 0.4, "drift_of_the_total_energy_%_of_the_kick": 0.6}, {"kick_eV": 3.428, "outcome": "CuBr leaves", "after_fs": 290, "steps_calculated": 59, "highest_rise_of_the_group's_centre_Å": 4.43, "kinetic_energy_along_the_normal_eV": 0.81, "binding_that_remains_eV": 0.12, "spare_eV": 0.71, "drift_of_the_total_energy_%_of_the_kick": -0.7}, {"kick_eV": 3.617, "outcome": "CuBr leaves", "after_fs": 259, "steps_calculated": 55, "highest_rise_of_the_group's_centre_Å": 4.3, "kinetic_energy_along_the_normal_eV": 1.12, "binding_that_remains_eV": 0.13, "spare_eV": 1.04, "drift_of_the_total_energy_%_of_the_kick": -1.1}], "the_slowest_flight_that_left": {"about": "In r²SCAN, after the kick of 2.649 eV. The rise, the kinetic energy and the pull are along the normal, for the centre of mass of the kicked atoms with any ligands that hung on them, less any that have broken away. Their moment is that within the PAW spheres, which hold only part of it.", "columns": ["fs", "rise_Å", "kinetic_energy_eV", "the_cell's_potential_energy_eV", "pull_back_eV_per_Å", "moment_μB"], "rows": [[30.96, 0.58, 2.45, 0.47, 0.0], [55.05, 1.0, 2.19, 0.39, 0.7, 0.0], [89.96, 1.57, 1.76, 0.69, 0.81, 0.0], [123.45, 2.05, 1.31, 1.02, 1.07, 0.0], [165.3, 2.55, 0.78, 1.27, 1.11, 0.0], [225.08, 3.03, 0.24, 1.35, 1.3, 0.0], [320.74, 3.54, 0.53, 1.4, -0.07, 0.0], [380.12, 4.02, 0.36, 1.43, 1.11, 0.0], [493.72, 4.51, 0.45, 1.29, 0.22, 0.49], [595.35, 5.02, 0.1, 1.17, 0.5]], "as_CuBr₂_comes_clear": {"angle_from_the_normal_deg": 43, "kinetic_energy_of_its_rotation_and_vibration_eV": 0.34, "kinetic_energy_of_the_slab_eV": 0.42, "largest_move_of_an_atom_of_the_slab_Å": 1.05}}, "tests_of_the_method": {"The frozen removal energy in r²SCAN on a shifted 4×4 mesh": {"eV": 1.88, "difference_eV": 0.0, "difference_%": 0.3}}, "structure": {"about": "In Å, with atoms counted from 0.", "cell": [[8.721, 0.0, 0.0], [-4.36, 7.553, 0.0], [0.0, 0.0, 26.4]], "symbols": ["Cu", "Cu", "Cu", "Cu", "Cu", "Cu", "Cu", "Cu", "Cu", "Cu", "Cu", "Cu", "Cu", "Cu", "Cu", "Cu", "Cu", "Cu", "Cu", "Cu", "Cu", "Cu", "Cu", "Cu", "Cu", "Cu", "Cu", "Cu", "Cu", "Cu", "Cu", "Cu", "Cu", "Cu", "Cu", "Cu", "Cu", "Cu", "Cu", "Cu", "Cu", "Cu", "Cu", "Cu", "Cu", "Cu", "Cu", "Cu", "Cu", "Cu", "Cu", "Cu", "Cu", "Cu", "Cu", "Cu", "Cu", "Cu", "Cu", "Cu", "Br", "Br", "Br", "Br", "Br", "Br"], "positions": [[-1.454, 2.518, 2.0], [-1.454, 5.035, 2.0], [-3.634, 6.294, 2.0], [0.727, 1.259, 2.0], [0.727, 3.776, 2.0], [2.907, 0.0, 2.0], [2.907, 2.518, 2.0], [2.907, 5.035, 2.0], [0.727, 6.294, 2.0], [5.087, 1.259, 2.0], [5.087, 3.776, 2.0], [7.267, 0.0, 2.0], [-0.727, 1.259, 4.056], [-0.727, 3.776, 4.056], [-2.907, 5.035, 4.056], [1.454, 0.0, 4.056], [1.454, 2.518, 4.056], [-0.727, 6.294, 4.056], [3.634, 1.259, 4.056], [3.634, 3.776, 4.056], [1.454, 5.035, 4.056], [5.814, 0.0, 4.056], [5.814, 2.518, 4.056], [3.634, 6.294, 4.056], [0.001, -0.008, 6.117], [-0.005, 2.518, 6.127], [-2.178, 3.773, 6.121], [-2.185, 6.294, 6.13], [2.174, 1.25, 6.121], [-0.007, 5.027, 6.116], [4.353, -0.003, 6.114], [4.362, 2.521, 6.111], [2.179, 3.776, 6.105], [2.181, 6.289, 6.134], [6.543, 1.258, 6.133], [4.358, 5.031, 6.135], [-3.641, 6.289, 8.226], [0.708, 1.233, 8.186], [-1.464, 2.507, 8.233], [-1.455, 5.026, 8.193], [2.901, -0.016, 8.229], [0.726, 3.781, 8.187], [0.721, 6.297, 8.167], [5.086, 1.241, 8.174], [2.907, 2.505, 8.155], [2.898, 5.021, 8.222], [7.261, -0.012, 8.2], [5.094, 3.756, 8.199], [-2.917, 5.005, 10.245], [1.462, -0.011, 10.321], [-0.738, 1.245, 10.267], [-0.768, 3.748, 10.273], [-0.721, 6.296, 10.226], [1.451, 2.525, 10.158], [1.45, 5.047, 10.248], [6.5, 3.661, 12.525], [3.643, 1.198, 10.19], [3.598, 3.735, 10.223], [3.644, 6.237, 10.269], [5.819, 2.475, 10.289], [4.181, 2.379, 12.237], [-3.62, 5.741, 12.438], [-2.302, -0.083, 11.588], [8.654, 5.06, 12.289], [6.922, 2.679, 14.554], [0.823, 1.583, 12.239]], "held_atoms": [0, 1, 2, 3, 4, 5, 6, 7, 8, 9, 10, 11, 12, 13, 14, 15, 16, 17, 18, 19, 20, 21, 22, 23], "kicked_atoms": [55, 64], "direction_of_the_kick": [0, 0, 1], "moves_of_over_0.2_Å_by_the_end_of_the_trial_at_2.649_eV": {"Cu 36": [0.02, -0.22, -0.02], "Cu 38": [0.02, -0.2, -0.04], "Cu 40": [0.0, -0.21, -0.06], "Cu 41": [0.07, -0.19, 0.05], "Cu 42": [0.04, -0.21, 0.07], "Cu 43": [-0.04, -0.21, -0.01], "Cu 44": [0.02, -0.23, -0.01], "Cu 45": [0.04, -0.19, -0.05], "Cu 48": [0.02, -0.25, 0.01], "Cu 49": [-0.05, -0.23, -0.1], "Cu 50": [-0.08, -0.28, -0.03], "Cu 51": [0.09, -0.24, -0.06], "Cu 52": [-0.04, -0.24, -0.06], "Cu 53": [0.02, -0.24, 0.11], "Cu 54": [0.04, -0.24, 0.09], "Cu 55": [-1.16, 1.96, 5.12], "Cu 56": [0.0, -0.25, 0.05], "Cu 57": [0.0, -0.24, -0.06], "Cu 58": [0.02, -0.25, -0.08], "Cu 59": [-0.02, -0.28, -0.15], "Br 60": [0.74, 0.59, -0.01], "Br 61": [-0.03, -0.22, 3.0], "Br 62": [0.32, -0.56, 0.34], "Br 63": [-0.76, -0.14, -0.02], "Br 64": [-1.9, 3.44, 5.02], "Br 65": [0.86, -0.6, 0.05]}}, "run_times": ["r²SCAN relaxation in VASP (66 atoms): 2,372 s on 32 vCPUs (AMD EPYC).", "single point in VASP (r²SCAN), 13 runs (63 to 66 atoms): 643 to 2,588 s each on 32 vCPUs (AMD EPYC, Intel Xeon).", "single points of a free atom or molecule in VASP, in several spin states (r²SCAN), 10 runs (2 to 3 atoms): 94 to 265 s each on 16 vCPUs (AMD EPYC, Intel Xeon).", "a leg of a r²SCAN trajectory in VASP, 36 runs (66 atoms): 563 to 18,174 s each on 32 vCPUs (AMD EPYC, Intel Xeon).", "single points in VASP (r²SCAN, r²SCAN+rVV10, PBEsol, RPBE), 2 runs (64 to 66 atoms): 686 to 725 s each on 32 vCPUs (AMD EPYC).", "single points of a free atom or molecule in VASP, in several spin states (r²SCAN, r²SCAN+rVV10, PBEsol, RPBE) (2 atoms): 153 s on 16 vCPUs (Intel Xeon).", "r²SCAN single point in VASP, with Bader's charges by critic2 (66 atoms): 485 s on 32 vCPUs (Intel Xeon)."]}